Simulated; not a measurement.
{"property": "core-level binding energies and their shifts (XPS)", "surface": "bare Ir(111)", "species": "SiMe3Cl (chlorotrimethylsilane), after a reaction on the surface. It is split into C3H9Si (bonded to the surface's Ir) and Cl (bonded to the surface's Ir). Within the adsorbate 1 Si–Cl bond opened.", "series": ["Core levels of the products of the adsorption of trimethylsilyl compounds, Me3SiX, on bare Ir(111), changing the group X", "Core levels of the products of the adsorption of the methylchlorosilanes on bare Ir(111), changing the number of Cl", "Core levels of the products of the adsorption of SiMe3Cl on the close-packed faces of bare metals, changing the metal"], "slab": "The slab was cut from the bulk crystal, with 4 atomic layers. The lowest 2 are held at the bulk's places. Here its cell has 64 Ir, Si, 3 C, 9 H and Cl in all, on 1.02 nm², which makes 0.98 of the added species per nm².", "definition": "A binding energy is the energy that takes one electron out of that atom's core shell, with the other electrons relaxed and the nuclei held, as in the main line of an X-ray photoelectron spectrum (XPS). It counts from the Fermi level. For a shift from a gas, the clean face's work function is added. A shift is this line less the other, so that a positive one is a higher binding energy. Its initial-state part is the change in the depth of the shell's Kohn–Sham level without a hole, and its final-state part is the rest, which is negative where the hole is better screened. Satellites, multiplets and vibrations are left out.", "method": "Plane-wave PAW DFT in VASP 6.6.1, in r²SCAN, RPBE and PBEsol, all on that one structure, with a cutoff of 450 eV, real-space projectors, Gaussian smearing of 0.15 eV, a shifted 3×3 mesh, and the Coulomb kernel cut off across the vacuum. The PAW files are Ir, Si_GW, C, H and Cl_GW. Each energy is the difference of two self-consistent total energies, with and without the hole (ΔSCF). The hole is spherical and has no spin, and the rest of the core is frozen. The runs have no spin. The electron goes to the Fermi level. Our own classical correction, for a charge and its mirror image with the calculated dipole, takes out the repulsion of the hole's periodic images. Charges are Bader's, from critic2, and count the hole's own. They're only a rough guide to a shift, since a hole makes its atom's basin swell, and the border between two atoms of one element moves easily. So a species' gain of Bader electrons overstates what the hole draws from the slab, most of all where its atom is bonded to the surface. A bond here is a distance within about 0.4 Å of the sum of two covalent radii. For H that is 0.3 Å, so a line's fragment may be named without an H that bridges to the surface.", "scale": "The calculation gives only differences, so each functional is made to match one measured line of each element, which no shift depends on: Si 2p3/2 at 107.1 eV in SiH4 gas (our estimate from the 107.3 eV that Ozaki et al., 2016 give for Si 2p, which we take for the doublet's centre); Cl 2p3/2 at 207.39 eV in HCl gas (as given by Beach, 1985); C 1s at 290.84 eV in CH4 gas (as given by Wang and Chong, 2025); Ir 4f7/2 at 60.8 eV from the Fermi level in iridium (as given by the X-Ray Data Booklet).", "known_errors": "Our lab check was on faces of metals, clean and with atoms or small molecules. r²SCAN missed 19 measured shifts of the substrate's own top atoms by 0.07 eV on average, or 20% of their mean size (RPBE by 0.06 eV and PBEsol by 0.06 eV), and by 0.1 at most, and had the right sign in 15 of the 15 of 0.2 eV or more. It missed 34 binding energies by 0.20 eV on average, or 0.05% (RPBE by 0.26 eV and PBEsol by 0.27 eV), and by 0.7 at most. In a change of those from one species or surface to another it missed by 0.29 eV, or 23% of the changes' mean size. That met our own marks. It had no case like this one, with such a species on this sort of substrate, so these values' errors may be larger. On the molecules by which we chose the PAW files, r²SCAN's shifts differed on average from those of all-electron PySCF, whose whole core relaxes, by 0.18 eV for Si (7%; 6 molecules; 0.11 eV in the final-state part alone), 0.09 eV for Cl (3%; 7 molecules; 0.03 eV in the final-state part alone) and 0.05 eV for C (1%; 10 molecules; 0.03 eV in the final-state part alone). No all-electron calculation has tested the frozen core of Ir. In tests on Al, Cu or Ru, a line moved by 0.02 eV on average and 0.07 at most with the holes twice as far apart, at the same coverage (6 holes, in PBEsol); by 0.01 eV on average and 0.02 at most with a finer k-mesh (6 holes, in PBEsol); by 0.04 eV on average and 0.14 at most with a cutoff of 600 eV and exact projectors (6 holes, in r²SCAN). At the top of a tall species the holes' distance moved one by 0.11 eV. No thicker slab of a metal was tested. No shift of a surface species from a free molecule was checked against measurements, and such a one also has the error of the face's vacuum level. The lines are for this coverage, and include the field of the species in the other cells. In three PBEsol tests outside metals, a quarter of the coverage moved a line by 0.14 to 0.37 eV, or 14 to 27% of the species' change to the vacuum level. A line also depends on its structure: bonds 0.02 Å shorter moved one molecule's Hf 4f by 0.22 eV.", "substrate": {"about": "Its own lines are of a hole in a supercell of 64 atoms of the bulk crystal, at the slab's calculated lattice. The scales' crystals have lattices of their own, so even a pure metal's line can differ a little from the one that sets its scale.", "binding_energy_eV": {"Ir 4f7/2": {"r²SCAN": 60.81, "RPBE": 60.81, "PBEsol": 60.81}}, "clean_face's_work_function_eV": {"r²SCAN": 5.56, "RPBE": 5.35, "PBEsol": 5.64}, "work_function_with_the_species_in_r²SCAN_eV": 4.99}, "lines": [{"line": "Si 2p3/2", "atom": "Si1", "which_is": "Si in C3H9Si, bonded to 3 C, and to Ir of the surface", "atoms_like_it_with_itself": 1, "bond_lengths_ang": {"C": [1.88, 1.88, 1.88], "surface Ir": [2.42]}, "height_over_the_clean_face's_outermost_heavy_atom_ang": 2.5, "binding_energy_eV": {"r²SCAN": 98.84, "RPBE": 98.92, "PBEsol": 98.92}, "shifts": [{"from": "free SiMe3Cl's Si bonded to 3 C and Cl", "eV": {"r²SCAN": -2.52, "RPBE": -2.54, "PBEsol": -2.33}, "initial-state_part_in_r²SCAN_eV": 0.05, "final-state_part_in_r²SCAN_eV": -2.57}], "in_r²SCAN": {"bader_charge_without_and_with_the_hole_e": [2.53, 1.42], "species'_gain_of_bader_electrons_with_the_hole": 1.07, "correction_for_the_hole's_images_already_included_eV": -0.04}}, {"line": "Cl 2p3/2", "atom": "Cl2", "which_is": "Cl, bonded to 3 Ir of the surface", "atoms_like_it_with_itself": 1, "bond_lengths_ang": {"surface Ir": [2.48, 2.49, 2.51]}, "height_over_the_clean_face's_outermost_heavy_atom_ang": 1.9, "binding_energy_eV": {"r²SCAN": 198.78, "RPBE": 198.86, "PBEsol": 198.91}, "shifts": [{"from": "free SiMe3Cl's Cl bonded to Si", "eV": {"r²SCAN": -0.98, "RPBE": -1.05, "PBEsol": -0.76}, "initial-state_part_in_r²SCAN_eV": 2.71, "final-state_part_in_r²SCAN_eV": -3.69}], "in_r²SCAN": {"bader_charge_without_and_with_the_hole_e": [-0.37, 0.0], "species'_gain_of_bader_electrons_with_the_hole": 0.66, "correction_for_the_hole's_images_already_included_eV": 0.0}}, {"line": "C 1s", "atom": "C3", "which_is": "C in C3H9Si, bonded to 3 H and Si", "atoms_like_it_with_itself": 3, "bond_lengths_ang": {"H": [1.09, 1.1, 1.1], "Si": [1.88]}, "height_over_the_clean_face's_outermost_heavy_atom_ang": 3.2, "binding_energy_eV": {"r²SCAN": 282.88, "RPBE": 282.97, "PBEsol": 282.91}, "shifts": [{"from": "free SiMe3Cl's C bonded to 3 H and Si", "eV": {"r²SCAN": -1.71, "RPBE": -1.79, "PBEsol": -1.65}, "initial-state_part_in_r²SCAN_eV": 0.42, "final-state_part_in_r²SCAN_eV": -2.13}], "in_r²SCAN": {"bader_charge_without_and_with_the_hole_e": [-0.72, -1.41], "species'_gain_of_bader_electrons_with_the_hole": 0.55, "range_of_the_like_atoms'_initial-state_shifts_from_this_one_eV": [-0.03, 0.03], "correction_for_the_hole's_images_already_included_eV": -0.1}}, {"line": "Ir 4f7/2", "atom": "Ir4", "which_is": "surface Ir bonded to 9 Ir, and to Si of the species", "atoms_like_it_with_itself": 1, "bond_lengths_ang": {"Ir": "2.69 to 2.76", "species Si": [2.42]}, "height_over_the_clean_face's_outermost_heavy_atom_ang": 0.1, "binding_energy_eV": {"r²SCAN": 60.37, "RPBE": 60.38, "PBEsol": 60.37}, "shifts": [{"from": "the substrate's own line", "eV": {"r²SCAN": -0.44, "RPBE": -0.43, "PBEsol": -0.44}, "initial-state_part_in_r²SCAN_eV": -0.6, "final-state_part_in_r²SCAN_eV": 0.16}], "in_r²SCAN": {"bader_charge_without_and_with_the_hole_e": [-0.52, -0.64], "correction_for_the_hole's_images_already_included_eV": 0.0}}, {"line": "Ir 4f7/2", "atom": "Ir5", "which_is": "surface Ir bonded to 9 Ir, and to Cl of the species", "atoms_like_it_with_itself": 3, "bond_lengths_ang": {"Ir": "2.63 to 2.80", "species Cl": [2.49]}, "height_over_the_clean_face's_outermost_heavy_atom_ang": 0.0, "binding_energy_eV": {"r²SCAN": 60.44, "RPBE": 60.45, "PBEsol": 60.46}, "shifts": [{"from": "the substrate's own line", "eV": {"r²SCAN": -0.37, "RPBE": -0.36, "PBEsol": -0.34}, "initial-state_part_in_r²SCAN_eV": -0.36, "final-state_part_in_r²SCAN_eV": -0.01}], "in_r²SCAN": {"bader_charge_without_and_with_the_hole_e": [0.04, -0.11], "correction_for_the_hole's_images_already_included_eV": 0.0}}], "agreement_of_the_functionals": {"shifts_whose_sign_they_agree_on": 5, "shifts_whose_sign_they_disagree_on": 0, "their_mean_span": "0.13 eV, or 11% of the shifts' mean size"}, "clean_face's_top_atoms'_binding_energies_in_r²SCAN_eV": ["Ir bonded to 9 Ir, 0.0 Å deep: 60.34", "Ir bonded to 12 Ir, 2.2 Å deep: 60.96"], "structure": {"about": "In Å, with z along the outward normal. The atoms with lines are numbered, and the rest of the species and the slab's nearest atoms follow.", "cell_ang": [[10.844, 0.0, 0.0], [-5.422, 9.391, 0.0], [0.0, 0.0, 21.0]], "atoms": ["Si1 0.00 0.00 0.00", "Cl2 -2.78 -3.21 -0.61", "C3 1.18 1.30 0.67", "Ir4 -0.04 -0.04 -2.42", "Ir5 -4.17 -2.38 -2.50", "C -1.71 0.40 0.69", "H -1.70 0.29 1.78", "H -1.99 1.43 0.46", "H -2.49 -0.25 0.29", "H 2.22 1.06 0.45", "H 0.97 2.30 0.28", "H 1.07 1.35 1.76", "C 0.55 -1.64 0.73", "H 1.56 -1.92 0.39", "H 0.59 -1.55 1.82", "H -0.12 -2.46 0.48", "Ir -2.76 -4.80 -2.50", "Ir -1.37 -2.39 -2.52", "Ir -5.45 -1.64 -4.68", "Ir -6.84 -2.41 -2.53", "Ir -5.48 -0.04 -2.53", "Ir 1.30 2.29 -2.54", "Ir 2.67 -0.06 -2.54", "Ir -4.12 -3.97 -4.70", "Ir -2.76 -1.62 -4.70", "Ir -1.41 2.30 -2.53", "Ir 1.32 -2.41 -2.53", "Ir -5.51 -4.77 -2.54", "Ir -2.77 -0.03 -2.54", "Ir -0.07 -1.63 -4.67", "Ir -1.40 0.72 -4.70", "Ir 1.30 0.72 -4.71"]}, "run_times": ["the ground state of a slab in VASP, in PBEsol and then RPBE and then r²SCAN (78 atoms): 2,098 s on 16 vCPUs (Intel Xeon).", "a core hole of a slab in VASP, in PBEsol and then RPBE and then r²SCAN, 5 runs (78 atoms): 1,295 to 2,865 s each on 16 vCPUs (AMD EPYC, Intel Xeon)."]}